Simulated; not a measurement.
{"series": "The ions of Nb(NtBu)(OH)ₙ, in the gas", "what_changes": "the number of OH ligands, n", "about": "These values are gathered from the members' own records, and the series may have further members that aren't given here. A pair of members is compared in the methods that have both. The methods disagree on it if two put it in opposite orders, each by more than any stated margin, and it's otherwise too close to tell if one is within that margin. Signs are counted likewise. A percentage is null where the mean size is within the margin. Agreement between methods doesn't show that they're right.", "quantities": [{"quantity": "the vertical ionisation energy, in eV", "methods_and_checks": ["Single points in PySCF, in a triple-zeta basis with diffuse functions (quadruple zeta for CCSD(T)), on ωB97X-D3(BJ) structures, with a shared spin–orbit shift and, unless the value is vertical, zero-point energy. A member may never have been made. The check that follows covers only the members that are marked as within it. On 24 measured vertical ionisation energies of transition metals' compounds (d⁰ and d¹⁰ halides and oxides, metallocenes and two carbonyls), ωB97M-V is off by a mean of 0.22 eV (2.3%), which passes the limit of 5% that was set beforehand, as do its trends."], "members": [{"member": "Nb(NtBu)", "note": "In the reference determinant of B2GP-PLYP-D3(BJ), Nb(NtBu)⁺ at the neutral's structure is a mixture of spins (⟨S²⟩ is 2.21, against 2.00 for a pure triplet), which makes B2GP-PLYP-D3(BJ) less sure.", "ωB97M-V": 6.27, "PBE0-D3(BJ)": 6.48, "r²SCAN-D4": 6.48, "B2GP-PLYP-D3(BJ)": 6.43, "CCSD(T)": 6.46}, {"member": "Nb(NtBu)(OH)", "note": "The singlet of Nb(NtBu)(OH) lies too close to its triplet to be sure of its spin.", "ωB97M-V": 6.52, "PBE0-D3(BJ)": 6.53, "r²SCAN-D4": 6.48, "B2GP-PLYP-D3(BJ)": 6.45, "CCSD(T)": 6.46}, {"member": "Nb(NtBu)(OH)2", "ωB97M-V": 7.15, "PBE0-D3(BJ)": 7.12, "r²SCAN-D4": 7.07, "B2GP-PLYP-D3(BJ)": 7.0}, {"member": "Nb(NtBu)(OH)3", "ωB97M-V": 9.24, "PBE0-D3(BJ)": 9.08, "r²SCAN-D4": 8.95, "B2GP-PLYP-D3(BJ)": 9.47}], "agreement": {"margin": 0.05, "all methods": {"on_each_member's_sign": {"agree": 4, "disagree": 0}, "on_each_pair's_order": {"agree": 5, "disagree": 0, "too_close_to_tell": 1}}, "PBE0-D3(BJ) against ωB97M-V": {"on_each_member's_sign": {"agree": 4, "disagree": 0}, "on_each_pair's_order": {"agree": 5, "disagree": 0, "too_close_to_tell": 1}, "mean_difference": 0.0075, "mean_absolute_difference_as_percent_of_the_mean_size": 1.4, "mean_absolute_difference_in_changes_between_members_as_percent_of_their_mean_size": 12.1}, "r²SCAN-D4 against ωB97M-V": {"on_each_member's_sign": {"agree": 4, "disagree": 0}, "on_each_pair's_order": {"agree": 5, "disagree": 0, "too_close_to_tell": 1}, "mean_difference": -0.05, "mean_absolute_difference_as_percent_of_the_mean_size": 2.1, "mean_absolute_difference_in_changes_between_members_as_percent_of_their_mean_size": 16.1}, "B2GP-PLYP-D3(BJ) against ωB97M-V": {"on_each_member's_sign": {"agree": 4, "disagree": 0}, "on_each_pair's_order": {"agree": 5, "disagree": 0, "too_close_to_tell": 1}, "mean_difference": 0.0425, "mean_absolute_difference_as_percent_of_the_mean_size": 2.1, "mean_absolute_difference_in_changes_between_members_as_percent_of_their_mean_size": 14.4}, "CCSD(T) against ωB97M-V": {"on_each_member's_sign": {"agree": 2, "disagree": 0}, "on_each_pair's_order": {"agree": 0, "disagree": 0, "too_close_to_tell": 1}, "mean_difference": 0.065, "mean_absolute_difference_as_percent_of_the_mean_size": 2.0, "mean_absolute_difference_in_changes_between_members_as_percent_of_their_mean_size": 100.0}}}, {"quantity": "the adiabatic ionisation energy, in eV", "methods_and_checks": ["Single points in PySCF, in a triple-zeta basis with diffuse functions (quadruple zeta for CCSD(T)), on ωB97X-D3(BJ) structures, with a shared spin–orbit shift and, unless the value is vertical, zero-point energy. A member may never have been made. Each ion has the lowest form that any start reached. Other isomers weren't searched for, and may lie lower. The check that follows covers only the members that are marked as within it. On 23 measured adiabatic ionisation energies of transition metals' compounds (small oxides, carbonyls, Cp compounds and three monofluorides), ωB97M-V is off by a mean of 0.22 eV (2.9%), which passes the limit of 5% that was set beforehand, as do its trends."], "members": [{"member": "Nb(NtBu)", "ωB97M-V": 6.26, "PBE0-D3(BJ)": 6.48, "r²SCAN-D4": 6.47, "B2GP-PLYP-D3(BJ)": 6.39, "CCSD(T)": 6.47}, {"member": "Nb(NtBu)(OH)", "note": "The singlet of Nb(NtBu)(OH) lies too close to its triplet to be sure of its spin.", "ωB97M-V": 6.27, "PBE0-D3(BJ)": 6.24, "r²SCAN-D4": 6.22, "B2GP-PLYP-D3(BJ)": 6.13, "CCSD(T)": 6.22}, {"member": "Nb(NtBu)(OH)2", "ωB97M-V": 6.79, "PBE0-D3(BJ)": 6.69, "r²SCAN-D4": 6.65, "B2GP-PLYP-D3(BJ)": 6.61}, {"member": "Nb(NtBu)(OH)3", "ωB97M-V": 8.3, "PBE0-D3(BJ)": 8.16, "r²SCAN-D4": 8.05, "B2GP-PLYP-D3(BJ)": 8.5}], "agreement": {"margin": 0.05, "all methods": {"on_each_member's_sign": {"agree": 4, "disagree": 0}, "on_each_pair's_order": {"agree": 5, "disagree": 0, "too_close_to_tell": 1}}, "PBE0-D3(BJ) against ωB97M-V": {"on_each_member's_sign": {"agree": 4, "disagree": 0}, "on_each_pair's_order": {"agree": 5, "disagree": 0, "too_close_to_tell": 1}, "mean_difference": -0.0125, "mean_absolute_difference_as_percent_of_the_mean_size": 1.8, "mean_absolute_difference_in_changes_between_members_as_percent_of_their_mean_size": 17.3}, "r²SCAN-D4 against ωB97M-V": {"on_each_member's_sign": {"agree": 4, "disagree": 0}, "on_each_pair's_order": {"agree": 5, "disagree": 0, "too_close_to_tell": 1}, "mean_difference": -0.0575, "mean_absolute_difference_as_percent_of_the_mean_size": 2.4, "mean_absolute_difference_in_changes_between_members_as_percent_of_their_mean_size": 22.1}, "B2GP-PLYP-D3(BJ) against ωB97M-V": {"on_each_member's_sign": {"agree": 4, "disagree": 0}, "on_each_pair's_order": {"agree": 5, "disagree": 0, "too_close_to_tell": 1}, "mean_difference": 0.0025, "mean_absolute_difference_as_percent_of_the_mean_size": 2.4, "mean_absolute_difference_in_changes_between_members_as_percent_of_their_mean_size": 21.2}, "CCSD(T) against ωB97M-V": {"on_each_member's_sign": {"agree": 2, "disagree": 0}, "on_each_pair's_order": {"agree": 0, "disagree": 0, "too_close_to_tell": 1}, "mean_difference": 0.08, "mean_absolute_difference_as_percent_of_the_mean_size": 2.1, "mean_absolute_difference_in_changes_between_members_as_percent_of_their_mean_size": null}}}, {"quantity": "the adiabatic electron affinity, in eV", "methods_and_checks": ["Single points in PySCF, in a triple-zeta basis with diffuse functions (quadruple zeta for CCSD(T)), on ωB97X-D3(BJ) structures, with a shared spin–orbit shift and, unless the value is vertical, zero-point energy. A member may never have been made. Each ion has the lowest form that any start reached. Other isomers weren't searched for, and may lie lower. The check that follows covers only the members that are marked as within it. On 36 measured adiabatic electron affinities of transition metals' compounds (mostly oxides and carbonyls, with only two halides), ωB97M-V is off by a mean of 0.20 eV (9.8%), which passes the limit of 12% that was set beforehand, as do its trends."], "members": [{"member": "Nb(NtBu)", "note": "In the reference determinant of CCSD(T), Nb(NtBu)⁻ is a mixture of spins (⟨S²⟩ is 2.29, against 2.00 for a pure triplet), which makes CCSD(T) and B2GP-PLYP-D3(BJ) less sure.", "ωB97M-V": 0.93, "PBE0-D3(BJ)": 0.71, "r²SCAN-D4": 0.69, "B2GP-PLYP-D3(BJ)": 0.77, "CCSD(T)": 1.05}, {"member": "Nb(NtBu)(OH)", "note": "The singlet of Nb(NtBu)(OH) lies too close to its triplet to be sure of its spin. The doublet of Nb(NtBu)(OH)⁻ lies too close to its quartet to be sure of its spin.", "ωB97M-V": 0.87, "PBE0-D3(BJ)": 0.88, "r²SCAN-D4": 0.86, "B2GP-PLYP-D3(BJ)": 0.75, "CCSD(T)": 0.9}, {"member": "Nb(NtBu)(OH)2", "ωB97M-V": 0.77, "PBE0-D3(BJ)": 0.62, "r²SCAN-D4": 0.6, "B2GP-PLYP-D3(BJ)": 0.73}, {"member": "Nb(NtBu)(OH)3", "ωB97M-V": 0.04, "PBE0-D3(BJ)": -0.05, "r²SCAN-D4": -0.04, "B2GP-PLYP-D3(BJ)": -0.17}], "agreement": {"margin": 0.05, "all methods": {"on_each_member's_sign": {"agree": 3, "disagree": 0, "too_close_to_tell": 1}, "on_each_pair's_order": {"agree": 3, "disagree": 1, "too_close_to_tell": 2}}, "PBE0-D3(BJ) against ωB97M-V": {"on_each_member's_sign": {"agree": 3, "disagree": 0, "too_close_to_tell": 1}, "on_each_pair's_order": {"agree": 5, "disagree": 1}, "mean_difference": -0.113, "mean_absolute_difference_as_percent_of_the_mean_size": 18.0, "mean_absolute_difference_in_changes_between_members_as_percent_of_their_mean_size": 27.1}, "r²SCAN-D4 against ωB97M-V": {"on_each_member's_sign": {"agree": 3, "disagree": 0, "too_close_to_tell": 1}, "on_each_pair's_order": {"agree": 5, "disagree": 1}, "mean_difference": -0.125, "mean_absolute_difference_as_percent_of_the_mean_size": 19.2, "mean_absolute_difference_in_changes_between_members_as_percent_of_their_mean_size": 28.2}, "B2GP-PLYP-D3(BJ) against ωB97M-V": {"on_each_member's_sign": {"agree": 3, "disagree": 0, "too_close_to_tell": 1}, "on_each_pair's_order": {"agree": 3, "disagree": 0, "too_close_to_tell": 3}, "mean_difference": -0.133, "mean_absolute_difference_as_percent_of_the_mean_size": 20.3, "mean_absolute_difference_in_changes_between_members_as_percent_of_their_mean_size": 19.9}, "CCSD(T) against ωB97M-V": {"on_each_member's_sign": {"agree": 2, "disagree": 0}, "on_each_pair's_order": {"agree": 1, "disagree": 0}, "mean_difference": 0.075, "mean_absolute_difference_as_percent_of_the_mean_size": 8.3, "mean_absolute_difference_in_changes_between_members_as_percent_of_their_mean_size": 150.0}}}, {"quantity": "the peak of the total cross section for ionisation by electrons, in Å²", "methods_and_checks": ["The binary-encounter-Bethe (BEB) model, on PySCF's Hartree–Fock orbitals with its threshold moved to DFT's ionisation energy, or on G₀W₀'s levels from ωB97X-D3(BJ). Both have core potentials beyond Ne. On 1 measured peak cross section of a transition metal's compound, BEB on Hartree–Fock's levels is off by 0.30 Å² (2.0%), but that is too few to judge."], "members": [{"member": "Nb(NtBu)", "BEB on Hartree–Fock's levels": 19.1, "BEB on G₀W₀'s levels": 22.1}, {"member": "Nb(NtBu)(OH)", "note": "The singlet of Nb(NtBu)(OH) lies too close to its triplet to be sure of its spin.", "BEB on Hartree–Fock's levels": 19.7, "BEB on G₀W₀'s levels": 22.7}, {"member": "Nb(NtBu)(OH)2", "BEB on Hartree–Fock's levels": 20.4, "BEB on G₀W₀'s levels": 23.7}, {"member": "Nb(NtBu)(OH)3", "BEB on Hartree–Fock's levels": 21.4, "BEB on G₀W₀'s levels": 24.8}], "agreement": {"BEB on G₀W₀'s levels against BEB on Hartree–Fock's levels": {"on_each_member's_sign": {"agree": 4, "disagree": 0}, "on_each_pair's_order": {"agree": 6, "disagree": 0}, "mean_difference": 3.18, "mean_absolute_difference_as_percent_of_the_mean_size": 15.8, "mean_absolute_difference_in_changes_between_members_as_percent_of_their_mean_size": 19.7}}}, {"quantity": "the mean static electronic polarisability, in Å³", "methods_and_checks": ["ωB97M-V without its VV10 term, in PySCF, with all electrons in x2c-TZVPPall and diffuse functions. The polarisability is the electronic part alone, from the dipole in small static fields. The check that follows covers only the members that are marked as within it. On 16 measured polarisabilities (of hydrides, halides, three metallocenes and OsO4), ωB97M-V is off by a mean of 0.31 Å³ (3.6%), which passes the limit of 6% that was set beforehand, as do its trends."], "members": [{"member": "Nb(NtBu)", "ωB97M-V": 24.1}, {"member": "Nb(NtBu)(OH)", "note": "The singlet of Nb(NtBu)(OH) lies too close to its triplet to be sure of its spin.", "ωB97M-V": 19.3}, {"member": "Nb(NtBu)(OH)2", "ωB97M-V": 17.0}, {"member": "Nb(NtBu)(OH)3", "ωB97M-V": 16.8}]}]}